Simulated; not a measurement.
{"material": "NbH₂ on 4H-SiC(0001)", "family": "contacts to silicon carbide", "design": {"semiconductor": "4H-SiC", "face": "(0001)", "contact": "NbH2"}, "name": "NbH₂ on 4H-SiC(0001)", "semiconductor": "4H-SiC", "semiconductor_face": "(0001)", "contact": "NbH2", "contact_structure": "relaxed from COD 9009022", "contact_space_group": "Fm-3m", "spin": "none, so any magnetic order is left out", "terminating_element": null, "segregated_element": null, "method": "Periodic cells of alternating semiconductor and contact, each with two interfaces and its own orientation of the contact, which takes the strain. The learned potential PET-MAD chose each cell's endings and arrangement. Our DFT code then relaxed all but the semiconductor's middle in r²SCAN (PAW, 480 eV). A barrier joins r²SCAN's Fermi level to the bulk's HSE06 band edges through the electrostatic potential in that middle, with spin–orbit coupling in the valence edge. It is the named face's, and the interface energy is the mean of that face's and the opposite one's. The interface energy is against the bulk semiconductor and the strained contact, whose strain energy is the learned potential's, at the chemical potentials given, which are in the middle of any range that is left free, and against the pure element for any added atoms. That with no reservoir has each cell at the potentials that favour it least, of those that the two crystals allow. A relaxation has settled once its forces are under 0.12 eV/Å and the next step promises under 0.03 eV, or once they are under 0.35 eV/Å and two steps have gained under 0.03 eV.", "check_against_measurements": {"summary": "This method failed its comparison with measurements on such contacts. Against 8 published barriers of cleanly laid or reacted contacts on bare 6H-SiC, it was 0.39 eV off (root mean square), and 0.18 eV too high on average. Seven more, on oxygen-covered 3C-SiC, were 0.71 eV too low. Over all 15, the difference between two contacts was 0.51 eV off, which is worse than the 0.41 eV of predicting none, and had the right sign in only 12 of 23 pairs that differ by 0.2 eV or more. Most compounds, and interface energies, are unchecked. The calculated gaps are 0.11 to 0.14 eV under the measured ones in Hara's thesis (Kyoto University). So these values are this method's, and aren't known to be a real contact's.", "properties": {}}, "notes": ["on this polar face the barrier is rough, as the potential's slope in the semiconductor's middle is followed in a straight line to the face", "every interface is clean and at 0 K; the search lets the outer 3 to 4 Å of each crystal mix, which for a reactive metal can take up most or all of the contact, as that may be only 11 Å thick", "the search is short and can miss the lowest arrangement, and the barriers have no image lowering or band bending", "the k-mesh is shifted to leave out the zone's centre, so states at a band's very edge aren't sampled; a negative barrier means that the Fermi level lies in the band, and its size is rough", "VASP supplied the band edges' small steps from the k-mesh to the true extrema, and the spin–orbit shift", "the search could add or remove outer atoms, so the element that meets the contact needn't be the one that usually ends this face"], "caution": "Some of these results are doubtful; see the notes after them.", "electron_barrier_eV": 0.71, "hole_barrier_eV": 2.42, "hse06_band_gap_eV": 3.14, "interface_energy_J_per_m2": 1.37, "interface_energy_with_no_reservoir_J_per_m2": 1.76, "values_are": "means over the cells", "cells_without_a_result": 0, "barrier_standard_error_eV": 0.73, "barrier_standard_error_is": "from these cells' scatter", "chemical_potentials_against_the_elements_eV": {"Si": -0.36, "C": -0.36, "Nb": -0.41, "H": -0.2}, "cells": [{"contact_face": "(111)", "contact_strains_percent": [-4.3, -4.3], "area_angstrom2": 24.6, "formula": "C27H30Nb12Si27", "electron_barrier_eV": -0.02, "hole_barrier_eV": 3.16, "interface_energy_J_per_m2": 1.37, "rough_electron_barrier_at_the_opposite_face_eV": 1.51, "k_mesh": [6, 6, 1], "largest_force_eV_per_angstrom": 0.091, "relaxation_settled": true, "thickest_mixed_layer_angstrom": 0.0, "contact_atoms": 42, "contact_atoms_over_3.6_angstrom_from_the_semiconductors": 33, "structure_from_the_learned_potential": {"lattice_angstrom": [[0.0, 5.327, 0.0], [-4.614, -2.664, 0.0], [-0.118, 1.595, 36.681]], "species": ["H", "H", "H", "Nb", "Nb", "Nb", "H", "H", "H", "H", "H", "H", "C", "C", "C", "Si", "Si", "Si", "C", "C", "C", "Si", "Si", "Si", "C", "C", "C", "Si", "Si", "Si", "C", "C", "C", "Si", "Si", "Si", "C", "C", "C", "Si", "Si", "Si", "C", "C", "C", "Si", "Si", "Si", "C", "C", "C", "Si", "Si", "Si", "C", "C", "C", "Si", "Si", "Si", "C", "C", "C", "Si", "Si", "Si", "H", "H", "H", "H", "H", "H", "Nb", "Nb", "Nb", "H", "H", "H", "H", "H", "H", "Nb", "Nb", "Nb", "H", "H", "H", "H", "H", "H", "Nb", "Nb", "Nb", "H", "H", "H"], "cartesian_positions_angstrom": [[-3.365, 1.974, -15.254], [-1.827, -0.69, -15.254], [-0.289, 1.974, -15.254], [-1.846, 2.849, -14.47], [-0.308, 0.185, -14.47], [-3.384, 0.185, -14.47], [-0.312, 3.738, -13.514], [-3.387, -1.59, -13.514], [-1.849, 1.074, -13.514], [-1.537, 2.658, -11.457], [-4.614, 2.658, -11.457], [-3.075, -0.006, -11.457], [-1.54, 2.661, -10.355], [-4.616, 2.662, -10.355], [-3.078, -0.002, -10.355], [-1.54, 4.438, -9.77], [-3.078, 1.774, -9.769], [-4.616, -0.89, -9.77], [-3.077, 1.774, -7.878], [-1.539, 4.438, -7.878], [-4.615, -0.89, -7.879], [-3.077, 3.55, -7.246], [-1.539, 0.886, -7.246], [-4.614, 0.886, -7.246], [-1.537, 0.887, -5.35], [-3.075, -1.776, -5.349], [-4.613, 0.887, -5.35], [-4.613, -0.889, -4.726], [-1.537, 4.438, -4.725], [-3.075, 1.775, -4.726], [-4.614, -0.888, -2.836], [-1.538, 4.44, -2.836], [-3.076, 1.776, -2.836], [-3.076, 0.0, -2.205], [0.0, 0.0, -2.205], [-1.538, 2.664, -2.205], [-3.076, 0.0, -0.312], [0.0, 0.0, -0.312], [-1.538, 2.664, -0.312], [-4.614, -0.888, 0.312], [-1.538, 4.44, 0.312], [-3.076, 1.776, 0.312], [-4.614, -0.888, 2.199], [-1.538, 4.44, 2.199], [-3.076, 1.776, 2.199], [-1.538, 0.888, 2.83], [-3.076, -1.776, 2.83], [-4.614, 0.888, 2.83], [-1.537, 0.89, 4.736], [-3.076, -1.774, 4.736], [-4.613, 0.889, 4.736], [-4.613, -0.886, 5.342], [-1.537, 4.441, 5.342], [-3.075, 1.777, 5.342], [-1.536, 4.443, 7.253], [-3.074, 1.779, 7.253], [-4.612, -0.885, 7.253], [-1.536, 2.667, 7.856], [-4.612, 2.667, 7.856], [-3.075, 0.003, 7.857], [-1.536, 2.668, 9.786], [-4.612, 2.667, 9.786], [-3.074, 0.003, 9.787], [-1.536, 4.443, 10.332], [-3.074, 1.78, 10.331], [-4.613, -0.884, 10.331], [-1.532, 4.441, 11.851], [-3.07, 1.777, 11.85], [-4.608, -0.887, 11.85], [-1.536, 0.928, 13.114], [-4.612, 0.928, 13.114], [-3.074, -1.735, 13.114], [-1.538, -0.846, 13.906], [-4.614, -0.846, 13.906], [-3.076, 1.818, 13.906], [-1.543, 2.712, 14.688], [-4.619, -2.615, 14.688], [-3.081, 0.049, 14.688], [-3.132, 1.936, 15.9], [-4.67, -0.727, 15.9], [-1.594, -0.727, 15.9], [-4.677, -2.497, 16.654], [-1.601, 2.83, 16.654], [-3.139, 0.166, 16.654], [-1.602, 1.058, 17.432], [-3.139, -1.606, 17.432], [-4.677, 1.058, 17.432], [-4.743, -2.49, 18.63], [-1.667, 2.838, 18.63], [-3.205, 0.174, 18.63], [-1.674, 1.06, 19.416], [-3.212, -1.604, 19.416], [-4.75, 1.06, 19.416], [-3.234, 1.937, 20.249], [-4.772, -0.727, 20.249], [-1.696, -0.727, 20.249]]}, "structure_relaxed_in_r2scan": {"lattice_angstrom": [[0.0, 5.327, 0.0], [-4.614, -2.664, 0.0], [0.222, 1.649, 37.156]], "species": ["H", "H", "H", "Nb", "Nb", "Nb", "H", "H", "H", "H", "H", "H", "C", "C", "C", "Si", "Si", "Si", "C", "C", "C", "Si", "Si", "Si", "C", "C", "C", "Si", "Si", "Si", "C", "C", "C", "Si", "Si", "Si", "C", "C", "C", "Si", "Si", "Si", "C", "C", "C", "Si", "Si", "Si", "C", "C", "C", "Si", "Si", "Si", "C", "C", "C", "Si", "Si", "Si", "C", "C", "C", "Si", "Si", "Si", "H", "H", "H", "H", "H", "H", "Nb", "Nb", "Nb", "H", "H", "H", "H", "H", "H", "Nb", "Nb", "Nb", "H", "H", "H", "H", "H", "H", "Nb", "Nb", "Nb", "H", "H", "H"], "cartesian_positions_angstrom": [[-3.281, 1.907, -15.498], [-1.743, -0.756, -15.498], [-0.205, 1.907, -15.498], [-1.742, 2.797, -14.779], [-0.204, 0.133, -14.779], [-3.28, 0.133, -14.779], [-0.204, 3.686, -13.836], [-3.28, -1.642, -13.836], [-1.742, 1.022, -13.836], [-1.536, 2.664, -11.45], [-4.61, 2.661, -11.45], [-3.076, -0.002, -11.45], [-1.538, 2.666, -10.348], [-4.613, 2.663, -10.348], [-3.078, -0.001, -10.348], [-1.539, 4.441, -9.77], [-3.075, 1.775, -9.77], [-4.616, -0.889, -9.769], [-3.077, 1.776, -7.873], [-1.538, 4.44, -7.873], [-4.614, -0.888, -7.872], [-3.076, 3.552, -7.249], [-1.539, 0.888, -7.25], [-4.614, 0.888, -7.249], [-1.538, 0.888, -5.348], [-3.076, -1.776, -5.347], [-4.614, 0.887, -5.346], [-4.614, -0.889, -4.732], [-1.538, 4.44, -4.732], [-3.076, 1.776, -4.732], [-4.614, -0.888, -2.836], [-1.538, 4.44, -2.836], [-3.076, 1.776, -2.836], [-3.076, 0.0, -2.205], [0.0, 0.0, -2.205], [-1.538, 2.664, -2.205], [-3.076, 0.0, -0.312], [0.0, 0.0, -0.312], [-1.538, 2.664, -0.312], [-4.614, -0.888, 0.312], [-1.538, 4.44, 0.312], [-3.076, 1.776, 0.312], [-4.614, -0.888, 2.199], [-1.538, 4.44, 2.199], [-3.076, 1.776, 2.199], [-1.538, 0.888, 2.83], [-3.076, -1.776, 2.83], [-4.614, 0.888, 2.83], [-1.536, 0.89, 4.731], [-3.074, -1.779, 4.731], [-4.617, 0.888, 4.732], [-4.611, -0.888, 5.345], [-1.54, 4.441, 5.345], [-3.077, 1.773, 5.345], [-1.536, 4.439, 7.241], [-3.076, 1.773, 7.241], [-4.616, -0.888, 7.241], [-1.54, 2.664, 7.865], [-4.613, 2.664, 7.864], [-3.076, -0.002, 7.863], [-1.538, 2.662, 9.767], [-4.613, 2.662, 9.766], [-3.076, -0.001, 9.765], [-1.538, 4.439, 10.371], [-3.076, 1.774, 10.371], [-4.614, -0.889, 10.371], [-1.539, 4.44, 11.871], [-3.076, 1.777, 11.871], [-4.615, -0.887, 11.871], [-1.542, 0.886, 13.392], [-4.618, 0.886, 13.392], [-3.08, -1.778, 13.392], [-1.543, -0.889, 14.257], [-4.619, -0.889, 14.257], [-3.081, 1.775, 14.257], [-1.544, 2.663, 14.969], [-4.62, -2.664, 14.969], [-3.082, -0.0, 14.969], [-3.082, 1.769, 16.151], [-4.62, -0.894, 16.151], [-1.544, -0.894, 16.151], [-4.621, -2.669, 16.936], [-1.546, 2.658, 16.936], [-3.083, -0.006, 16.936], [-1.546, 0.882, 17.697], [-3.084, -1.782, 17.697], [-4.622, 0.882, 17.697], [-4.614, -2.672, 18.909], [-1.538, 2.656, 18.909], [-3.076, -0.008, 18.909], [-1.536, 0.88, 19.676], [-3.074, -1.784, 19.676], [-4.612, 0.88, 19.676], [-3.072, 1.77, 20.468], [-4.61, -0.894, 20.468], [-1.534, -0.894, 20.468]]}}, {"contact_face": "(111)", "contact_strains_percent": [-4.3, -4.3], "area_angstrom2": 57.4, "formula": "C63H70Nb28Si63", "electron_barrier_eV": 1.45, "hole_barrier_eV": 1.69, "interface_energy_J_per_m2": 1.37, "rough_electron_barrier_at_the_opposite_face_eV": 1.97, "k_mesh": [4, 4, 1], "largest_force_eV_per_angstrom": 0.139, "relaxation_settled": true, "thickest_mixed_layer_angstrom": 0.0, "contact_atoms": 98, "contact_atoms_over_3.6_angstrom_from_the_semiconductors": 84, "structure_from_the_learned_potential": {"lattice_angstrom": [[-1.538, 7.991, 0.0], [-6.152, -5.327, 0.0], [2.588, -2.06, 38.458]], "species": ["H", "H", "H", "H", "H", "H", "H", "Nb", "Nb", "Nb", "Nb", "Nb", "Nb", "Nb", "H", "H", "H", "H", "H", "H", "H", "H", "H", "H", "H", "H", "H", "H", "C", "C", "C", "C", "C", "C", "C", "Si", "Si", "Si", "Si", "Si", "Si", "Si", "C", "C", "C", "C", "C", "C", "C", "Si", "Si", "Si", "Si", "Si", "Si", "Si", "C", "C", "C", "C", "C", "C", "C", "Si", "Si", "Si", "Si", "Si", "Si", "Si", "C", "C", "C", "C", "C", "C", "C", "Si", "Si", "Si", "Si", "Si", "Si", "Si", "C", "C", "C", "C", "C", "C", "C", "Si", "Si", "Si", "Si", "Si", "Si", "Si", "C", "C", "C", "C", "C", "C", "C", "Si", "Si", "Si", "Si", "Si", "Si", "Si", "C", "C", "C", "C", "C", "C", "C", "Si", "Si", "Si", "Si", "Si", "Si", "Si", "C", "C", "C", "C", "C", "C", "C", "Si", "Si", "Si", "Si", "Si", "Si", "Si", "C", "C", "C", "C", "C", "C", "C", "Si", "Si", "Si", "Si", "Si", "Si", "Si", "H", "H", "H", "H", "H", "H", "H", "H", "H", "H", "H", "H", "H", "H", "Nb", "Nb", "Nb", "Nb", "Nb", "Nb", "Nb", "H", "H", "H", "H", "H", "H", "H", "H", "H", "H", "H", "H", "H", "H", "Nb", "Nb", "Nb", "Nb", "Nb", "Nb", "Nb", "H", "H", "H", "H", "H", "H", "H", "H", "H", "H", "H", "H", "H", "H", "Nb", "Nb", "Nb", "Nb", "Nb", "Nb", "Nb", "H", "H", "H", "H", "H", "H", "H"], "cartesian_positions_angstrom": [[-5.982, -1.328, -15.409], [-2.687, 2.857, -15.405], [-2.244, 5.903, -15.406], [-5.098, 4.76, -15.404], [-0.271, 0.963, -15.404], [-5.547, 1.716, -15.403], [-3.129, -0.189, -15.401], [-1.599, 4.234, -14.627], [-2.044, 1.189, -14.624], [-2.474, -1.855, -14.624], [-4.9, 0.049, -14.623], [-7.319, 1.959, -14.622], [-5.329, -2.992, -14.622], [-4.456, 3.089, -14.617], [-0.938, 2.585, -13.669], [-6.66, 0.305, -13.665], [-3.354, 4.487, -13.661], [-4.231, -1.597, -13.659], [-6.215, 3.35, -13.656], [-3.798, 1.438, -13.651], [-1.385, -0.454, -13.652], [-7.689, 2.658, -11.458], [-4.615, 2.657, -11.458], [-4.616, -2.667, -11.456], [-1.542, 2.661, -11.457], [-6.151, -0.006, -11.456], [-3.076, 0.0, -11.454], [-3.078, 5.322, -11.457], [-7.691, 2.661, -10.357], [-4.616, -2.666, -10.355], [-4.615, 2.661, -10.357], [-3.077, -0.002, -10.355], [-1.54, 2.662, -10.357], [-6.152, -0.003, -10.356], [-3.078, 5.325, -10.357], [-4.614, -0.89, -9.769], [-1.539, -0.89, -9.771], [-4.615, 4.437, -9.77], [-3.077, 1.774, -9.769], [-6.153, 1.773, -9.77], [-1.539, 4.438, -9.77], [-6.154, -3.553, -9.771], [-3.077, 1.774, -7.879], [-6.152, 1.774, -7.88], [-4.614, 4.438, -7.88], [-4.613, -0.89, -7.878], [-6.152, -3.554, -7.88], [-1.538, -0.889, -7.88], [-1.538, 4.437, -7.88], [-3.075, -1.778, -7.246], [-6.152, 3.55, -7.247], [-6.152, -1.778, -7.248], [-3.076, 3.55, -7.247], [-4.614, 0.886, -7.246], [-1.538, 6.213, -7.247], [-1.538, 0.886, -7.247], [-1.538, 0.888, -5.35], [-3.076, 3.551, -5.35], [-6.152, -1.776, -5.35], [-1.538, 6.215, -5.35], [-3.076, -1.777, -5.349], [-4.614, 0.887, -5.348], [-6.152, 3.551, -5.35], [-6.152, -3.552, -4.725], [-1.538, 4.439, -4.725], [-4.614, -0.889, -4.725], [-6.152, 1.775, -4.725], [-1.538, -0.888, -4.725], [-3.076, 1.775, -4.725], [-4.614, 4.438, -4.725], [-6.152, -3.552, -2.836], [-1.538, 4.44, -2.836], [-4.614, -0.888, -2.836], [-6.152, 1.776, -2.836], [-1.538, -0.888, -2.836], [-3.076, 1.776, -2.836], [-4.614, 4.44, -2.836], [-4.614, -2.664, -2.205], [-6.152, 0.0, -2.205], [-3.076, 0.0, -2.205], [-4.614, 2.664, -2.205], [0.0, 0.0, -2.205], [-1.538, 2.664, -2.205], [-3.076, 5.327, -2.205], [-4.614, -2.664, -0.312], [-6.152, 0.0, -0.312], [-3.076, 0.0, -0.312], [-4.614, 2.664, -0.312], [0.0, 0.0, -0.312], [-1.538, 2.664, -0.312], [-3.076, 5.327, -0.312], [-6.152, -3.552, 0.312], [-1.538, 4.44, 0.312], [-4.614, -0.888, 0.312], [-6.152, 1.776, 0.312], [-1.538, -0.888, 0.312], [-3.076, 1.776, 0.312], [-4.614, 4.44, 0.312], [-6.152, -3.552, 2.199], [-1.538, 4.44, 2.199], [-4.614, -0.888, 2.199], [-6.152, 1.776, 2.199], [-1.538, -0.888, 2.199], [-3.076, 1.776, 2.199], [-4.614, 4.44, 2.199], [-1.538, 0.888, 2.83], [-3.076, 3.552, 2.83], [-6.152, -1.776, 2.83], [-1.538, 6.215, 2.83], [-3.076, -1.776, 2.83], [-4.614, 0.888, 2.83], [-6.152, 3.552, 2.83], [-1.537, 0.889, 4.726], [-3.075, 3.554, 4.726], [-6.15, -1.776, 4.726], [-1.537, 6.215, 4.726], [-3.075, -1.775, 4.726], [-4.612, 0.889, 4.726], [-6.151, 3.552, 4.726], [-6.151, -3.551, 5.35], [-1.536, 4.44, 5.349], [-4.613, -0.887, 5.349], [-6.15, 1.776, 5.349], [-1.537, -0.887, 5.348], [-3.074, 1.778, 5.349], [-4.613, 4.44, 5.349], [-4.613, -0.885, 7.239], [-3.075, 1.78, 7.239], [-1.536, 4.442, 7.24], [-6.151, -3.548, 7.24], [-1.538, -0.885, 7.239], [-4.613, 4.443, 7.24], [-6.151, 1.779, 7.24], [-3.075, 0.004, 7.867], [-1.537, 2.667, 7.869], [-7.689, 2.667, 7.868], [-4.613, -2.661, 7.869], [-6.15, 0.003, 7.868], [-4.613, 2.667, 7.868], [-3.075, 5.33, 7.868], [-3.076, 0.003, 9.764], [-6.151, 0.004, 9.767], [-4.612, -2.66, 9.767], [-7.689, 2.668, 9.766], [-1.537, 2.668, 9.767], [-4.613, 2.666, 9.766], [-3.075, 5.331, 9.766], [-4.612, -0.884, 10.367], [-1.538, -0.884, 10.368], [-6.152, 1.78, 10.368], [-3.075, 1.778, 10.368], [-4.611, 4.442, 10.368], [-1.537, 4.443, 10.368], [-6.15, -3.547, 10.368], [-4.612, -0.879, 11.858], [-1.54, -0.882, 11.859], [-6.159, 1.782, 11.86], [-4.609, 4.439, 11.86], [-3.074, 1.779, 11.859], [-6.148, -3.539, 11.86], [-1.536, 4.445, 11.861], [-5.909, -1.134, 14.506], [-5.467, 1.91, 14.507], [-3.057, 0.009, 14.514], [-0.204, 1.146, 14.508], [-2.177, 6.102, 14.508], [-3.498, -3.028, 14.507], [-2.62, 3.052, 14.508], [-1.52, 4.449, 15.452], [-1.96, 1.405, 15.457], [-4.375, 3.311, 15.454], [-5.257, -2.781, 15.456], [-4.816, 0.262, 15.457], [-7.228, 2.165, 15.455], [-2.397, -1.637, 15.456], [-3.697, 1.656, 16.248], [-4.135, -1.392, 16.249], [-1.275, -0.248, 16.25], [-0.84, 2.794, 16.25], [-3.259, 4.701, 16.249], [-6.55, 0.513, 16.251], [-6.111, 3.557, 16.25], [-4.566, 0.224, 17.426], [-1.71, 1.364, 17.425], [-4.127, 3.267, 17.423], [-5.004, -2.821, 17.425], [-1.27, 4.409, 17.422], [-2.149, -1.679, 17.424], [-6.984, 2.127, 17.425], [-3.452, 1.615, 18.258], [-0.595, 2.756, 18.258], [-3.01, 4.658, 18.255], [-3.89, -1.43, 18.258], [-6.308, 0.473, 18.259], [-1.034, -0.288, 18.259], [-5.868, 3.517, 18.259], [-5.64, -1.179, 19.05], [-2.785, -0.037, 19.051], [-5.201, 1.866, 19.051], [-6.08, -4.223, 19.051], [-2.344, 3.007, 19.05], [-4.76, 4.91, 19.048], [-1.906, 6.051, 19.052], [-3.429, 1.562, 20.249], [-0.573, 2.704, 20.248], [-2.988, 4.607, 20.248], [-3.868, -1.482, 20.248], [-6.286, 0.421, 20.25], [-1.013, -0.34, 20.25], [-5.846, 3.465, 20.249], [-2.336, 2.953, 21.036], [-5.631, -1.232, 21.035], [-1.896, 5.998, 21.039], [-2.775, -0.091, 21.037], [-5.192, 1.812, 21.036], [-6.071, -4.276, 21.036], [-4.752, 4.856, 21.033], [-4.544, 0.141, 21.873], [-1.689, 1.283, 21.875], [-4.106, 3.186, 21.872], [-4.982, -2.901, 21.87], [-1.248, 4.328, 21.873], [-2.128, -1.761, 21.874], [-6.959, 2.046, 21.873]]}, "structure_relaxed_in_r2scan": {"lattice_angstrom": [[-1.538, 7.991, 0.0], [-6.152, -5.327, 0.0], [2.674, -1.792, 38.52]], "species": ["H", "H", "H", "H", "H", "H", "H", "Nb", "Nb", "Nb", "Nb", "Nb", "Nb", "Nb", "H", "H", "H", "H", "H", "H", "H", "H", "H", "H", "H", "H", "H", "H", "C", "C", "C", "C", "C", "C", "C", "Si", "Si", "Si", "Si", "Si", "Si", "Si", "C", "C", "C", "C", "C", "C", "C", "Si", "Si", "Si", "Si", "Si", "Si", "Si", "C", "C", "C", "C", "C", "C", "C", "Si", "Si", "Si", "Si", "Si", "Si", "Si", "C", "C", "C", "C", "C", "C", "C", "Si", "Si", "Si", "Si", "Si", "Si", "Si", "C", "C", "C", "C", "C", "C", "C", "Si", "Si", "Si", "Si", "Si", "Si", "Si", "C", "C", "C", "C", "C", "C", "C", "Si", "Si", "Si", "Si", "Si", "Si", "Si", "C", "C", "C", "C", "C", "C", "C", "Si", "Si", "Si", "Si", "Si", "Si", "Si", "C", "C", "C", "C", "C", "C", "C", "Si", "Si", "Si", "Si", "Si", "Si", "Si", "C", "C", "C", "C", "C", "C", "C", "Si", "Si", "Si", "Si", "Si", "Si", "Si", "H", "H", "H", "H", "H", "H", "H", "H", "H", "H", "H", "H", "H", "H", "Nb", "Nb", "Nb", "Nb", "Nb", "Nb", "Nb", "H", "H", "H", "H", "H", "H", "H", "H", "H", "H", "H", "H", "H", "H", "Nb", "Nb", "Nb", "Nb", "Nb", "Nb", "Nb", "H", "H", "H", "H", "H", "H", "H", "H", "H", "H", "H", "H", "H", "H", "Nb", "Nb", "Nb", "Nb", "Nb", "Nb", "Nb", "H", "H", "H", "H", "H", "H", "H"], "cartesian_positions_angstrom": [[-5.986, -1.325, -15.612], [-2.691, 2.859, -15.611], [-2.25, 5.906, -15.611], [-5.104, 4.761, -15.61], [-0.273, 0.962, -15.61], [-5.549, 1.719, -15.61], [-3.13, -0.185, -15.609], [-1.595, 4.256, -14.895], [-2.034, 1.211, -14.891], [-2.472, -1.832, -14.891], [-4.891, 0.071, -14.892], [-7.309, 1.977, -14.891], [-5.326, -2.97, -14.891], [-4.451, 3.112, -14.889], [-0.932, 2.606, -13.956], [-6.65, 0.323, -13.957], [-3.351, 4.505, -13.952], [-4.228, -1.578, -13.948], [-6.207, 3.368, -13.946], [-3.79, 1.461, -13.946], [-1.375, -0.439, -13.946], [-7.69, 2.668, -11.45], [-4.617, 2.661, -11.447], [-4.611, -2.667, -11.445], [-1.54, 2.666, -11.454], [-6.154, -0.004, -11.45], [-3.077, -0.001, -11.445], [-3.07, 5.329, -11.452], [-7.688, 2.664, -10.35], [-4.614, -2.668, -10.344], [-4.615, 2.664, -10.346], [-3.076, 0.0, -10.344], [-1.54, 2.666, -10.353], [-6.152, -0.004, -10.35], [-3.072, 5.33, -10.352], [-4.614, -0.89, -9.769], [-1.537, -0.887, -9.768], [-4.609, 4.441, -9.771], [-3.075, 1.777, -9.769], [-6.153, 1.772, -9.772], [-1.539, 4.439, -9.766], [-6.156, -3.551, -9.77], [-3.079, 1.773, -7.877], [-6.151, 1.777, -7.88], [-4.615, 4.436, -7.88], [-4.612, -0.891, -7.878], [-6.148, -3.551, -7.879], [-1.539, -0.885, -7.876], [-1.537, 4.441, -7.874], [-3.075, -1.779, -7.249], [-6.151, 3.551, -7.245], [-6.151, -1.776, -7.248], [-3.076, 3.55, -7.25], [-4.617, 0.886, -7.248], [-1.538, 6.218, -7.249], [-1.537, 0.891, -7.25], [-1.54, 0.889, -5.352], [-3.076, 3.552, -5.353], [-6.153, -1.775, -5.351], [-1.539, 6.216, -5.352], [-3.075, -1.776, -5.352], [-4.614, 0.886, -5.351], [-6.152, 3.551, -5.348], [-6.153, -3.551, -4.727], [-1.539, 4.44, -4.727], [-4.614, -0.89, -4.727], [-6.152, 1.775, -4.727], [-1.538, -0.886, -4.727], [-3.077, 1.777, -4.727], [-4.613, 4.44, -4.727], [-6.152, -3.552, -2.836], [-1.538, 4.44, -2.836], [-4.614, -0.888, -2.836], [-6.152, 1.776, -2.836], [-1.538, -0.888, -2.836], [-3.076, 1.776, -2.836], [-4.614, 4.44, -2.836], [-4.614, -2.664, -2.205], [-6.152, 0.0, -2.205], [-3.076, 0.0, -2.205], [-4.614, 2.664, -2.205], [0.0, 0.0, -2.205], [-1.538, 2.664, -2.205], [-3.076, 5.327, -2.205], [-4.614, -2.664, -0.312], [-6.152, 0.0, -0.312], [-3.076, 0.0, -0.312], [-4.614, 2.664, -0.312], [0.0, 0.0, -0.312], [-1.538, 2.664, -0.312], [-3.076, 5.327, -0.312], [-6.152, -3.552, 0.312], [-1.538, 4.44, 0.312], [-4.614, -0.888, 0.312], [-6.152, 1.776, 0.312], [-1.538, -0.888, 0.312], [-3.076, 1.776, 0.312], [-4.614, 4.44, 0.312], [-6.152, -3.552, 2.199], [-1.538, 4.44, 2.199], [-4.614, -0.888, 2.199], [-6.152, 1.776, 2.199], [-1.538, -0.888, 2.199], [-3.076, 1.776, 2.199], [-4.614, 4.44, 2.199], [-1.538, 0.888, 2.83], [-3.076, 3.552, 2.83], [-6.152, -1.776, 2.83], [-1.538, 6.215, 2.83], [-3.076, -1.776, 2.83], [-4.614, 0.888, 2.83], [-6.152, 3.552, 2.83], [-1.537, 0.888, 4.727], [-3.075, 3.55, 4.727], [-6.152, -1.776, 4.727], [-1.538, 6.215, 4.727], [-3.076, -1.776, 4.727], [-4.614, 0.888, 4.727], [-6.151, 3.552, 4.727], [-6.151, -3.552, 5.348], [-1.538, 4.439, 5.348], [-4.614, -0.888, 5.348], [-6.152, 1.776, 5.349], [-1.538, -0.888, 5.348], [-3.076, 1.774, 5.348], [-4.612, 4.439, 5.349], [-4.613, -0.887, 7.239], [-3.075, 1.776, 7.24], [-1.538, 4.44, 7.24], [-6.151, -3.551, 7.24], [-1.537, -0.888, 7.24], [-4.614, 4.44, 7.24], [-6.151, 1.776, 7.241], [-3.075, 0.0, 7.87], [-1.537, 2.664, 7.87], [-7.689, 2.664, 7.87], [-4.614, -2.663, 7.87], [-6.151, -0.0, 7.87], [-4.613, 2.664, 7.87], [-3.076, 5.327, 7.87], [-3.074, 0.001, 9.769], [-6.152, -0.0, 9.77], [-4.613, -2.663, 9.769], [-7.689, 2.663, 9.769], [-1.538, 2.664, 9.77], [-4.614, 2.663, 9.769], [-3.075, 5.328, 9.77], [-4.612, -0.887, 10.378], [-1.538, -0.888, 10.379], [-6.152, 1.776, 10.38], [-3.075, 1.776, 10.379], [-4.614, 4.439, 10.378], [-1.538, 4.44, 10.379], [-6.151, -3.551, 10.378], [-4.61, -0.885, 11.872], [-1.539, -0.887, 11.874], [-6.156, 1.777, 11.874], [-4.61, 4.435, 11.871], [-3.076, 1.774, 11.873], [-6.15, -3.548, 11.871], [-1.536, 4.439, 11.874], [-5.733, -1.168, 14.566], [-5.289, 1.878, 14.569], [-2.877, -0.024, 14.564], [-0.021, 1.114, 14.571], [-1.996, 6.065, 14.564], [-3.316, -3.066, 14.572], [-2.439, 3.019, 14.564], [-1.338, 4.411, 15.498], [-1.778, 1.368, 15.503], [-4.193, 3.273, 15.504], [-5.074, -2.819, 15.504], [-4.632, 0.224, 15.502], [-7.047, 2.128, 15.502], [-2.215, -1.673, 15.502], [-3.538, 1.621, 16.22], [-3.975, -1.425, 16.22], [-1.117, -0.281, 16.22], [-0.682, 2.762, 16.22], [-3.096, 4.668, 16.22], [-6.392, 0.477, 16.219], [-5.952, 3.523, 16.222], [-4.631, 0.208, 17.416], [-1.775, 1.35, 17.416], [-4.191, 3.253, 17.417], [-5.07, -2.836, 17.417], [-1.335, 4.394, 17.413], [-2.214, -1.694, 17.416], [-7.047, 2.111, 17.416], [-3.531, 1.604, 18.211], [-0.675, 2.746, 18.21], [-3.091, 4.649, 18.21], [-3.971, -1.44, 18.21], [-6.387, 0.462, 18.21], [-1.114, -0.298, 18.211], [-5.948, 3.507, 18.212], [-5.727, -1.185, 18.955], [-2.871, -0.044, 18.956], [-5.288, 1.859, 18.956], [-6.166, -4.229, 18.956], [-2.432, 3.001, 18.956], [-4.847, 4.904, 18.955], [-1.992, 6.045, 18.956], [-3.537, 1.584, 20.177], [-0.681, 2.725, 20.176], [-3.097, 4.627, 20.176], [-3.976, -1.461, 20.176], [-6.393, 0.443, 20.176], [-1.121, -0.32, 20.177], [-5.954, 3.486, 20.177], [-2.439, 2.98, 20.923], [-5.735, -1.205, 20.921], [-2.0, 6.025, 20.924], [-2.88, -0.063, 20.923], [-5.295, 1.84, 20.922], [-6.175, -4.25, 20.922], [-4.856, 4.883, 20.92], [-4.636, 0.193, 21.714], [-1.78, 1.334, 21.716], [-4.195, 3.238, 21.714], [-5.075, -2.852, 21.711], [-1.34, 4.378, 21.714], [-2.219, -1.71, 21.714], [-7.052, 2.095, 21.714]]}}], "notes_on_the_results": {"notes": ["at electron barriers under 0.06 eV the Fermi level is inside r²SCAN's own conduction band, whose electrons may hold the barrier up", "the search could add or remove atoms at the chemical potentials given, as if from a reservoir, and the interface energy includes what that gained; had the two crystals been their only source, with pure elements left over, the same cells would give 1.76 J/m², or less if those elements reacted in turn"]}, "run_times": ["structure search with the learned potential PET-MAD, 2 runs (96 to 224 atoms): 687 to 1,082 s each on 16 vCPUs (AMD EPYC).", "r²SCAN relaxation in our DFT code, 2 runs (96 to 224 atoms): 301 to 368 s each on 16 vCPUs (AMD EPYC).", "r²SCAN single point in our DFT code (96 atoms): 125 s on 16 vCPUs (Intel Xeon).", "r²SCAN single point in our DFT code (224 atoms): 164 s on 16 vCPUs (AMD EPYC)."]}